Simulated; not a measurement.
{"formula": "SrHfN2", "space_group": "R-3m", "property": "point defect", "of": {"defect": "Nb on Hf's site"}, "method": {"name": "HSE06 supercell at one k-point, with the atoms held where r²SCAN left them after a search in PBEsol, and corrected for its size", "program": "VASP 6.6.1, with our DFT code for the band gap and the permittivities, and pydefect 0.10.1 for the correction", "known_error": "Twenty donors' levels were 0.13 eV from measured ones on average, but the eight deeper than 0.1 eV were 0.3 off and the worst 1.2."}, "notes": ["Charges from +1 to −1 were calculated, in a supercell of 64 atoms whose images lie 9.7 Å apart. There, at one mean-value k-point, away from Γ, VASP relaxed nine defect structures with PBEsol, and then, with r²SCAN, the best at each charge that the defect held. A relaxation stops, often at its first step in the second functional, once it is predicted to gain under 4 meV more in the first or 8 meV in the second, and that gain is counted. One that runs out of steps may have up to 50 meV left. The size correction (after Kumagai and Oba) uses a static permittivity of 39 to 143 by axis.", "Only the nearest neighbours are listed, so longer bonds may be left out.", "A shallow level's depth isn't the hybrid's own, since the model takes its mass and permittivity from the study in r²SCAN.", "The remaining notes are on the crystal's structure and ground state.", "A real form can lie above another if it is made at high pressure or temperature. DFT can also misrank two forms, as r²SCAN puts rutile above anatase, and hcp Co above bcc."], "caution": "Some of these results are doubtful; see the notes after them.", "values": {"host_band_gap_eV": 1.19, "stable_charges": [1, 0], "transition_levels": [{"charges": "+1/0", "above_valence_band_eV": 1.19, "below_conduction_band_eV": 0.0, "kind": "shallow donor"}]}, "structure": {"cell": {"a": 3.341, "c": 17.712}, "sites": [["Sr", "3a", 0, 0, 0], ["Hf", "3b", 0, 0, 0.5], ["N", "6c", 0, 0, 0.2328]], "relaxed_in": "r²SCAN", "starting_structure": "a calculated one from the Materials Project"}, "ground_state": {"method": "r²SCAN", "program": "our DFT code", "energy_above_hull_meV_per_atom": 17, "magnetic_order": "none"}, "notes_on_the_results": {"notes": ["VASP then ran HSE06 on three of the defect's structures and on the perfect cell, with the atoms held. Those are the states that were stable in r²SCAN or might become so, with any other spin that lay lowest in PBEsol but that neither of the two could hold, and the hybrid hasn't tested any other charge. The valence-band top is the perfect cell's highest level, moved by r²SCAN's step from its k-point to the true top, and the gap of 1.2 eV is HSE06's by our DFT code. These values leave out spin–orbit coupling, which narrows the ground state's gap by 0.04 eV.", "As the Fermi level rises through the gap, the defect's charge goes from +1 to 0. (+1/0) is shallow: no deeper state of its electron was found, and a hydrogen-like model with a calculated band mass of 0.29 free-electron masses binds it by under 0.01 eV. No negative state was found to be stable in the gap.", "Counting from the valence-band top, the study from r²SCAN's energies, in the same gap, has (+1/0) shallow, under 0.01 eV from the conduction-band bottom by a hydrogen-like model.", "At a charge of +1, it has 6 N at 2.18 to 2.21 Å, where Hf had 6 N at 2.26 Å.", "Where Nb has a partly filled d or f shell, its levels are less sure, since its structures and spins come from semilocal functionals, and a hybrid too can misplace such a shell. At a charge of −1 the extra electrons spread widely from each of the search's usual starting structures that settled in PBEsol, whose conduction band lies too low. So three distorted starting structures were relaxed again at a k-point where that band lies 1.23 eV higher. None gave a settled structure with those electrons localised in the gap. A DX centre isn't ruled out.", "These further numbers aren't settled. Another state at a charge of 0 isn't counted, since a carrier has a wide orbital, which in so small a cell gains too much by exchange with itself. If it is counted, then by HSE06's own states, at +1 and 0, (+1/0) lies 0.48 eV inside the conduction band. The energy of so spread an electron depends on the cell. At its one k-point, the perfect crystal's lowest empty level lies 0.82 eV above the conduction-band bottom, and the electron gains up to 0.14 eV by exchange with itself.", "The remaining notes are on the crystal's structure and ground state.", "The crystal lies 17 meV per atom above another structure of this formula, one from the Materials Project in space group P4/nmm.", "At its size, the gap in r²SCAN is typically 20 to 40% too narrow, by our tests, and can be under half the real one."]}, "run_times": {"this_property": ["Our DFT code, r²SCAN single point (4 atoms, 196 k-points): 7 s on 4 vCPUs (Intel Xeon).", "Our DFT code, HSE06 single point (4 atoms, 256 k-points): 21 s on 16 vCPUs (AMD EPYC).", "Our DFT code, r²SCAN single point with band energies (4 atoms, 432 k-points, bands at 4 k-points): 10 s on 4 vCPUs (Intel Xeon).", "Our DFT code, r²SCAN DFPT Γ-point phonons, permittivity and Born charges with their ground state (4 atoms, 400 k-points, 1,350-point k-mesh for the density and further k-points of its own for the field's response): 3.5 min on 4 vCPUs (AMD EPYC).", "pydefect, finite-size charge corrections, 9 runs: 2 to 3 s each on 4 vCPUs, summing to 19 s.", "Its runs, timed or not, include those on the perfect crystal, and the semilocal search for the defect's structures."]}}